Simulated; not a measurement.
{"formula": "GaAs", "space_group": "F-43m", "property": "sound speeds, the Debye temperature, and rough estimates of the thermal conductivity", "method": {"name": "Christoffel's equation for sound, starting from the crystal as relaxed in SCAN", "program": "VASP 6.6.1", "run_in": "SCAN", "by_quantity": ["Debye temperature, longitudinal speed of sound, transverse speed of sound: SCAN, from the elastic constants"], "in_general": "The elastic constants, from strained cells in the ground state's own method, give the speeds and the Debye temperature. Cahill's model gives the conductivity of a glass, and Slack's formula a rough one for the crystal, with no scattering calculated and the anharmonicity guessed from Poisson's ratio. In our test on 51 measured crystals, with r²SCAN's elastic constants, Slack's was typically off by a factor of 2.6, either way. The ground state's own program gives the stresses. Our own scripts fit the elastic constants to them, and apply the published formulas."}, "structure": {"cell": {"a": 5.661}, "sites": [["Ga", "4a", 0, 0, 0], ["As", "4c", 0.25, 0.25, 0.25]], "relaxed_in": "SCAN", "starting_structure": "a measured one from the Crystallography Open Database"}, "values": {"longitudinal_sound_speed_of_a_polycrystal_in_km/s": 5.05, "shear_sound_speed_of_a_polycrystal_in_km/s": 2.98, "Debye_mean_of_the_sound_speeds_in_km/s": 3.28, "highest_sound_speed_in_any_direction_in_km/s": 5.35, "lowest_sound_speed_in_any_direction_in_km/s": 2.51, "acoustic_impedance_of_a_polycrystal_in_MRayl": 26.8, "Debye_temperature_from_the_elastic_constants_in_K": 345, "least_lattice_thermal_conductivity_at_300_K_by_Cahill's_model_in_W/(m_K)": 0.71, "lattice_thermal_conductivity_at_300_K_by_Slack's_formula_in_W/(m_K)": 28.2}, "notes_on_the_results": {"notes": ["Sound, from the elastic constants by VASP's SCAN: in a polycrystal 5.05 km/s lengthwise and 2.98 in shear, from a bulk modulus of 72.4 GPa, a shear modulus of 47.1 GPa and a density of 5.30 g/cm³. Its acoustic impedance is 26.8 MRayl.", "The three waves' speeds in km/s are 4.69, 3.35 and 3.35 along a. Over all directions they range from 2.51 to 5.35.", "Debye temperature: 345 K, from a mean speed of 3.28 km/s, which is over the single crystal's directions and weights the slowest waves most.", "Cahill's model gives 0.71 W/(m K) at 300 K for the conductivity that its lattice would have as a glass, which is roughly the least that it could have.", "Slack's formula gives 28 W/(m K) at 300 K, for 2 atoms in the primitive cell and a Grüneisen parameter of 1.42, which is only guessed from Poisson's ratio, 0.23. No scattering of phonons was calculated."]}, "run_times": {"this_calculation": ["The learned potential PET-OMat, finite-difference Hessian to precondition DFT's relaxation, 2 runs (2 atoms): 9 s each on 4 vCPUs (AMD EPYC).", "VASP, SCAN relaxation in a fixed cell for the elastic constants, 2 runs (2 atoms, 10×10×10 k-mesh, 3 steps): 3.4 to 3.8 min each on 16 vCPUs.", "Together these used 1.9 vCPU-hours."]}}